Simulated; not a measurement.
{"formula": "AgF", "space_group": "Fm-3m", "property": "the band gap in the modified Becke–Johnson potential, a semilocal stand-in for a hybrid", "method": {"name": "the mBJ potential, starting from the crystal as relaxed in r²SCAN", "program": "VASP 6.6.1", "run_in": "mBJ", "in_general": "Tran and Blaha's potential (2009) is made for gaps. It is self-consistent on the ground state's structure and magnetic order, without spin–orbit coupling. In our tests against measured gaps, it erred by 0.2 eV without bias for 29 common s–p semiconductors, where r²SCAN was 0.55 too low. mBJ averaged 0.7 too low for wide-gap insulators, 0.4 for empty d shells and 1.3 for copper(I). Open d shells can be far off. VASP gives the potential and its levels, and our own scripts find the band edges.", "caveats": ["The authors of mBJ fitted its two parameters to the measured band gaps of 23 solids, and this crystal may have been among them."]}, "structure": {"cell": {"a": 4.921}, "sites": [["Ag", "4a", 0, 0, 0], ["F", "4b", 0.5, 0.5, 0.5]], "relaxed_in": "r²SCAN", "starting_structure": "a measured one from the Crystallography Open Database"}, "values": {"band_gap_in_mBJ_in_eV": 2.25, "excess_of_the_least_direct_gap_over_the_band_gap_in_mBJ_in_eV": 1.12}, "notes_on_the_results": {"notes": ["Band gap in mBJ, by VASP, on the structure that r²SCAN gave: 2.25 eV, indirect, from L to Γ. The least direct gap is 3.37 eV, at Γ.", "The potential's strength c, which follows from the cell's mean of |∇ρ|/ρ, is 1.47. Becke and Johnson's own potential has c = 1.", "Band gap in r²SCAN itself, by our DFT code in the ground state: none, or under 0.05 eV, as the valence and conduction bands touch or nearly do. The valence bands' top is at L, and the conduction bands' bottom at Γ."]}, "run_times": {"this_calculation": ["VASP, mBJ ground state and band-edge search (2 atoms, 9×9×9 k-mesh): 42 s on 16 vCPUs (AMD EPYC)."]}}